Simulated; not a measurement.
{"formula": "BaZrWN4", "space_group": "P2_1/m", "property": "refractive index and optical absorption", "method": {"name": "r²SCAN by independent particles, moved to HSE06's gap, without excitons, local fields, phonons or spin–orbit coupling", "program": "dft", "known_error": "In our tests on 54 crystals with direct gaps over 1.2 eV, it missed the refractive index measured below the gap by 3% on average, while Abbe numbers were about a quarter too high, and absorption near the edge was often only half the measured."}, "notes": ["If p, d or f levels of W form a band edge, spin–orbit coupling mixes them, which can brighten a weak or forbidden transition, though not one that parity forbids, and can shrink the spread between polarisations.", "The onsets share the error of HSE06's gap. In our tests on 150 semiconductors to which it gave 1 to 4 eV, HSE06 missed the measured gap by 0.3 eV on average, and was up to about 1 eV too narrow in ionic ones.", "Coordinates of k are in the reciprocal axes of the conventional cell.", "The remaining notes are on the crystal's structure and ground state.", "The gap in r²SCAN is typically 20 to 30% too narrow, by our tests."], "values": {"refractive_index_at_long_wavelengths": 2.46, "electronic_permittivity": 6.03, "refractive_index_at_589_nm": 2.59, "refractive_index_at_589_nm_by_polarisation": {"along b": 2.52, "nearly perpendicular to the ab plane": 2.53, "at 4° from a": 2.71}, "birefringence_at_long_wavelengths": 0.184, "birefringence_at_589_nm": 0.19, "abbe_number": 14, "onset_of_direct_absorption_at_1_per_μm_eV": 2.89, "onset_above_band_gap_eV": 0.05, "onset_of_direct_absorption_at_10_per_μm_eV": 3.76, "direct_absorption_at_589_nm_per_μm": 0, "efficiency_of_an_ideal_solar_cell_0.5_μm_thick_by_direct_absorption_percent": 4.8}, "structure": {"cell": {"a": 5.772, "b": 5.906, "c": 7.399, "beta": 108.72}, "sites": [["Ba", "2e", 0.2191, 0.25, 0.4386], ["Zr", "2e", 0.3191, 0.25, 0.9673], ["W", "2e", 0.7728, 0.25, 0.8462], ["N", "2e", 0.001, 0.25, 0.077], ["N", "2e", 0.9729, 0.25, 0.6933], ["N", "4f", 0.4559, 0.5122, 0.177]], "relaxed_in": "r²SCAN", "starting_structure": "a calculated one from the Alexandria database"}, "ground_state": {"method": "r²SCAN", "program": "dft", "energy_above_hull_meV_per_atom": 52, "magnetic_order": "none"}, "notes_on_the_results": {"notes": ["Every transition is moved up by 0.64 eV, which makes the least direct gap 2.87 eV, as in HSE06. The band gap in HSE06 is 2.84 eV, and without phonons nothing is absorbed between the two.", "The transition across r²SCAN's least direct gap, at a point near k = (0.36, 0, 0), is weak: its Kane energy 2|p|²/m is 0.14 eV, as a mean over polarisations. The first transition at that point whose mean Kane energy is 1 eV or more lies 0.72 eV higher.", "Some polarisation reaches 1 per μm at 2.87 eV, and at 3.52 eV all of them do, a spread of 0.65 eV. The first polarisation lies along b and the last perpendicular to the bc plane, 90° apart.", "Up to 10 eV, the mean ε₂, smoothed by 0.1 eV, has peaks of 7.0 at 4.8 eV and 7.1 at 7.9 eV.", "Sunlight (AM1.5G) offers 2.8 mA/cm² above the band gap of 2.84 eV, of which a film 500 nm thick on a mirror, with no reflection at its front, absorbs 2.1. With only the radiative loss of a perfect absorber with that gap, a film's efficiency would be 4.8%."]}, "run_times": {"this_property": ["HSE06 single point with band energies (14 atoms, 40 k-points, bands at 5 k-points): 15 s on 16 vCPUs (AMD EPYC).", "r²SCAN single point with independent-particle optics (14 atoms, 72 k-points, 36-point k-mesh for the optics, 135 bands, k·p interpolation between the k-points): 59 s on 4 vCPUs (AMD EPYC).", "r²SCAN single point with independent-particle optics (14 atoms, 72 k-points, 1 k-point for the optics, 52 empty bands): 23 s on 4 vCPUs (AMD EPYC).", "Together these used 9.5 vCPU-minutes."]}}